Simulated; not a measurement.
{"formula": "NaRh6Si4", "space_group": "P-6m2", "property": "orbital make-up of the electronic states", "method": {"name": "r²SCAN, with Löwdin's projections of the states", "program": "our DFT code", "known_error": "In our tests on 61 crystals, our DFT code and VASP agreed within 0.05 eV on a centre and 1 point on a share nine times in ten, but another choice of orbitals often changes a share by 10 to 60% of itself, and typically moves a centre by 0.1 eV, or by 0.3 for an early metal's d and 0.7 for a metal's p."}, "notes": ["Our DFT code projects the states on free atoms' orbitals, made orthogonal by Löwdin's method, and our own script averages over energy, so counts and shares are approximate.", "A shell's centre is the mean energy of the middle 80% of its filled states, over all its element's atoms, and its marks are the means around their 10% and 90% points. Its count includes its share of the bonds, so a formally empty shell has one too.", "Energies are from the Fermi level, and states are counted down to −12 eV, or −17 for Si 3p. A shell may have gaps between its marks, so its centre is a mean and needn't be a level. Weight in a distant band can pull a mark far out, and the centre too.", "Densities of states are of both spins, and are converged to about 5%, except beside narrow peaks and in dips. Those at the Fermi level are averaged over about 0.1 eV, so beside a steep edge they take in its tail.", "The rest of the states lies in shells that aren't named, such as most elements' outer s, or in no orbital, as between the atoms. Most metals' empty p shells aren't projected on, so their neighbours' counts and shares take in part of that weight."], "values": {"filled_shells": {"Rh 4d": {"electrons_per_atom": 8.4, "centre_eV": -2.74, "lower_mark_eV": -5.3, "upper_mark_eV": -0.9}, "Si 3p": {"electrons_per_atom": 2.6, "centre_eV": -4.07, "lower_mark_eV": -6.6, "upper_mark_eV": -1.3}}, "states_at_the_fermi_level_per_eV_per_atom": 0.33, "mean_states_per_eV_per_atom_in_ranges_from_the_fermi_level": {"−1.5 to 0 eV": 0.98, "−0.3 to 0 eV": 0.46, "0 to 0.3 eV": 0.29, "0 to 1.5 eV": 0.29}, "shares_at_the_fermi_level_percent": {"Rh 4d": 78, "Si 3p": 11, "the rest": 11}, "states_at_the_fermi_level_per_eV_per_atom_of_its_element": {"Rh 4d": 0.47, "Si 3p": 0.099}}, "structure": {"cell": {"a": 6.995, "c": 3.681}, "sites": [["Na", "1a", 0, 0, 0], ["Rh", "3j", 0.5337, 0.4663, 0], ["Rh", "3k", 0.197, 0.803, 0.5], ["Si", "1c", "1/3", "2/3", 0], ["Si", "3k", 0.8002, 0.1998, 0.5]], "relaxed_in": "r²SCAN", "starting_structure": "a calculated one, made by putting other elements into a structure from the Materials Project or the Crystallography Open Database and relaxing it with the learned potential PET-OMat"}, "ground_state": {"method": "r²SCAN", "program": "our DFT code", "energy_above_hull_meV_per_atom": 0, "magnetic_order": "none"}, "notes_on_the_results": {"notes": ["Within 1.5 eV of the Fermi level the density of states, per eV and atom and averaged over about 0.1 eV, is highest (1.84) at −1.30 eV. It stays above half of that from −2.38 to −0.88 eV, which reaches beyond those 1.5 eV. Within 1.5 eV of the Fermi level it is lowest (0.23) at +0.90 eV."]}, "run_times": {"this_property": ["Our DFT code, r²SCAN single point with density of states (11 atoms, 360 k-points, 2,178-point k-mesh for the density of states): 24 s on 16 vCPUs (Intel Xeon)."]}}